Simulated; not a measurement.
{"formula": "SrSnO3", "space_group": "Cmcm", "property": "Mössbauer parameters", "of": {"nucleus": "119Sn"}, "method": {"name": "r²SCAN", "program": "dft", "known_error": "In our tests its isomer shifts missed 27 measured ones by 0.12 mm/s on average, and its splittings were typically a quarter off, and too large for tin(II)."}, "notes": ["The parameters are for atoms at rest. Velocities are for the γ ray of 23.87 keV. The splitting has the sign of eQVzz, for the excited level's tabulated quadrupole moment Q of −132 mb (Stone, IAEA, INDC(NDS)-0833, 2021).", "The isomer shift is against CaSnO₃ or SnO₂, from the density at the nucleus by a straight line that is fitted to the measured shifts of 27 sites. How well it ranks similar crystals hasn't been tested.", "Spin–orbit coupling is left out, which can move the gradients at and beside Sn. In our tests it moved some heavy elements' by next to nothing, and Bi's in Bi₂Se₃ by over half.", "The remaining notes are on the crystal's structure and ground state.", "The gap in r²SCAN is typically 20 to 30% too narrow, by our tests."], "values": {"sites": {"Sn": {"isomer_shift_mm_per_s": 0.22, "quadrupole_splitting_mm_per_s": -0.58, "Vzz_1e21_V_per_m2": 6.77, "asymmetry": 0.42, "Vzz_axis": "at 89° to its shortest bond (to O)"}}}, "structure": {"cell": {"a": 3.187, "b": 10.78, "c": 7.706}, "sites": [["Sr", "4c", 0, 0.2562, 0.25], ["Sn", "4a", 0, 0, 0], ["O", "4c", 0, 0.9337, 0.25], ["O", "8f", 0, 0.3748, 0.5489]], "relaxed_in": "r²SCAN", "starting_structure": "a calculated one from the Alexandria database"}, "ground_state": {"method": "r²SCAN", "program": "dft", "energy_above_hull_meV_per_atom": 68, "magnetic_order": "none"}, "notes_on_the_results": {"notes": ["By Löwdin's projections, Sn's valence shell holds 0.80 s and 1.47 p electrons, of which the p orbital along the axis of Vzz holds 0.49 electrons, and the two across it 0.49 each on average. These counts move charge from anions to cations, so they compare only between sites with like neighbours, and to about 0.03 electron. In our tests an imbalance of under 0.2 electron followed the gradient poorly. In a few test crystals an s electron was worth about +3.6 mm/s of shift, and a p electron −0.4.", "The remaining notes are on the crystal's structure and ground state.", "The crystal lies 68 meV per atom above another structure of this formula, a measured one (COD 9014162) in space group Pnma."]}, "run_times": {"this_property": ["r²SCAN single point with electric field gradients (10 atoms, 288 k-points): 12 s on 4 vCPUs (AMD EPYC).", "r²SCAN single point (10 atoms, 288 k-points): 17 s on 4 vCPUs (AMD EPYC).", "Together these used 1.9 vCPU-minutes."]}}